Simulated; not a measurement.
{"formula": "KBaYSi2O7", "space_group": "P2_1/c", "property": "point defect", "of": {"defect": "K vacancy"}, "method": {"name": "HSE06 supercell at one k-point, with the atoms held where r²SCAN left them after a search in PBEsol, and corrected for its size", "program": "VASP 6.6.1, with our DFT code for the band gap and the permittivities, and pydefect 0.10.1 for the correction", "known_error": "This sort of defect wasn't checked systematically, but donors' levels deeper than 0.1 eV were 0.3 eV from measured ones on average, and anion vacancies' 0.5 eV; it binds localised holes less deeply than our study in r²SCAN, by up to 2 eV in the widest gaps."}, "notes": ["Charges from +1 to −1 were calculated, in a supercell of 96 atoms whose images lie 11.3 Å apart. There, at one mean-value k-point, away from Γ, VASP relaxed five defect structures with PBEsol, and then, with r²SCAN, the best at each charge that the defect held. A relaxation stops, often at its first step in the second functional, once it is predicted to gain under 4 meV more in the first or 8 meV in the second, and that gain is counted. One that runs out of steps may have up to 50 meV left. The size correction (after Kumagai and Oba) uses a static permittivity of 9.0 to 11.9 by axis.", "The remaining notes are on the crystal's structure and ground state.", "The gap in r²SCAN is typically 20 to 30% too narrow, by our tests."], "caution": "Some of these results are doubtful; see the notes after them.", "values": {"host_band_gap_eV": 6.49, "stable_charges": [0, -1], "further_charges_may_be_stable": true, "transition_levels": [{"charges": "0/-1", "above_valence_band_eV": null, "below_conduction_band_eV": null}]}, "structure": {"cell": {"a": 9.78, "b": 5.729, "c": 14.237, "beta": 117.01}, "sites": [["K", "4e", 0.0041, 0.2347, 0.1351], ["Ba", "4e", 0.4648, 0.2309, 0.328], ["Y", "4e", 0.2612, 0.2406, 0.5218], ["Si", "4e", 0.171, 0.7447, 0.1464], ["Si", "4e", 0.3265, 0.7287, 0.3786], ["O", "4e", 0.0088, 0.2404, 0.4361], ["O", "4e", 0.1777, 0.7029, 0.7638], ["O", "4e", 0.2577, 0.0013, 0.6513], ["O", "4e", 0.2639, 0.5395, 0.6271], ["O", "4e", 0.2998, 0.0347, 0.9083], ["O", "4e", 0.3239, 0.5807, 0.9612], ["O", "4e", 0.4798, 0.7431, 0.3613]], "relaxed_in": "r²SCAN", "starting_structure": "a measured one from the Crystallography Open Database"}, "ground_state": {"method": "r²SCAN", "program": "our DFT code", "energy_above_hull_meV_per_atom": 0, "magnetic_order": "none"}, "notes_on_the_results": {"notes": ["VASP then ran HSE06 on two of the defect's structures and on the perfect cell, with the atoms held. Those are the states that were stable in r²SCAN or might become so, and the hybrid hasn't tested any other charge. The valence-band top is the perfect cell's highest level, moved by r²SCAN's step from its k-point to the true top, and the gap of 6.5 eV is HSE06's by our DFT code.", "As the Fermi level rises through the gap, the defect's charge goes from 0 to −1. (0/−1) isn't settled: at a charge of 0, the study in r²SCAN, with self-interaction taken out, traps its hole, and the hybrid binds it less than that study does, and by under 0.6 eV if at all, on a structure from that study. It isn't known whether the defect can turn positive.", "Counting from the valence-band top, the study from r²SCAN's energies, in the same gap, has (0/−1) at 1.39 eV. That study's energy at a charge of 0 isn't plain r²SCAN's, whose self-interaction tends to spread a carrier. The trapped hole's energy is taken from its orbital, as calculated in the same structure without that carrier.", "At a charge of −1, its 9 nearest O (at first 2.77 to 3.15 Å away) move about 0.05 Å outwards, and its 3 nearest Si (at first 3.15 to 3.32 Å away) move by under 0.05 Å on average.", "With self-interaction taken out, the study in r²SCAN traps a hole 1.39 eV from the valence-band top, at a charge of 0. Methods can differ by half an eV or more on such a carrier, even on one structure.", "These further numbers aren't settled. A state at a charge of 0 isn't counted, since a carrier is bound less than in r²SCAN with its self-interaction taken out. If it is counted, then by HSE06's own states, at 0 and −1, (0/−1) lies 0.53 eV above the valence-band top.", "No starting structure put a second hole into the first one's distortion, so a state with two may lie lower than any here, which would deepen its level or add one.", "HSE06 often makes so wide a gap too narrow, by a few tenths of an eV or, in the widest, by over 2 eV, so levels may lie further from one edge or both than is given, and one just inside the true gap may be missed."]}, "run_times": {"this_property": ["Our DFT code, r²SCAN single point (48 atoms, 18 k-points): 10 s on 16 vCPUs (AMD EPYC).", "Our DFT code, HSE06 single point (48 atoms, 8 k-points): 2.5 min on 32 vCPUs (AMD EPYC).", "Our DFT code, r²SCAN single point with band energies (48 atoms, 30 k-points, bands at 4 k-points): 16 s on 16 vCPUs (AMD EPYC).", "Our DFT code, r²SCAN DFPT Γ-point phonons, permittivity and Born charges with their ground state (48 atoms, 18 k-points, further k-points of its own for the field's response): 2.6 min on 16 vCPUs (AMD EPYC).", "pydefect, finite-size charge corrections, 14 runs: 2 to 4 s each on 4 vCPUs (Intel Xeon), summing to 40 s.", "Its runs, timed or not, include those on the perfect crystal, and the semilocal search for the defect's structures."]}}